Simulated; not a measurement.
{"formula": "TiCuSn", "space_group": "I4/mmm", "property": "Mössbauer parameters", "of": {"nucleus": "119Sn"}, "method": {"name": "r²SCAN", "program": "dft", "known_error": "In our tests its isomer shifts missed 27 measured ones by 0.12 mm/s on average, and its splittings were typically a quarter off, and too large for tin(II)."}, "notes": ["The parameters are for atoms at rest. Velocities are for the γ ray of 23.87 keV. The splitting has the sign of eQVzz, for the excited level's tabulated quadrupole moment Q of −132 mb (Stone, IAEA, INDC(NDS)-0833, 2021).", "The isomer shift is against CaSnO₃ or SnO₂, from the density at the nucleus by a straight line that is fitted to the measured shifts of 27 sites. How well it ranks similar crystals hasn't been tested.", "Spin–orbit coupling is left out, which can move the gradients at and beside Sn. In our tests it moved some heavy elements' by next to nothing, and Bi's in Bi₂Se₃ by over half."], "values": {"sites": {"Sn": {"isomer_shift_mm_per_s": 1.72, "quadrupole_splitting_mm_per_s": -0.58, "Vzz_1e21_V_per_m2": 7.0, "asymmetry": 0, "Vzz_axis": "along c (towards a neighbouring Ti)"}}}, "structure": {"cell": {"a": 3.897, "c": 13.628}, "sites": [["Ti", "4e", 0, 0, 0.16], ["Cu", "4c", 0, 0.5, 0], ["Sn", "4e", 0, 0, 0.3649]], "relaxed_in": "r²SCAN", "starting_structure": "a guess, made by putting other elements into a known structure and scaling its cell"}, "ground_state": {"method": "r²SCAN", "program": "dft", "energy_above_hull_meV_per_atom": 71, "magnetic_order": "none"}, "notes_on_the_results": {"notes": ["By Löwdin's projections, Sn's valence shell holds 1.44 s and 3.33 p electrons, of which the p orbital along the axis of Vzz holds 1.09 electrons, and the two across it 1.12 each on average. These counts move charge from anions to cations, so they compare only between sites with like neighbours, and to about 0.03 electron. In our tests an imbalance of under 0.2 electron followed the gradient poorly. In a few test crystals an s electron was worth about +3.6 mm/s of shift, and a p electron −0.4.", "The remaining notes are on the crystal's structure and ground state.", "Another structure of this formula, one from the Materials Project in space group P6_3mc, lies 62 meV per atom below the crystal."]}, "run_times": {"this_property": ["r²SCAN single point with electric field gradients (6 atoms, 3,888 k-points): 12 s on 16 vCPUs (Intel Xeon).", "r²SCAN single point with electric field gradients (6 atoms, 1,728 k-points): 48 s on 4 vCPUs (Intel Xeon).", "r²SCAN single point (6 atoms, 972 k-points): 22 s on 4 vCPUs (Intel Xeon).", "Together these used 7.9 vCPU-minutes."]}}